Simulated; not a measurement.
{"formula": "Cu3NbTe4", "space_group": "P-43m", "property": "lattice thermal conductivity", "of": {"temperature_K": 600}, "method": {"name": "the phonons' Boltzmann equation with three-phonon, four-phonon and isotope scattering, and wave-like tunnelling between branches, on forces from r²SCAN+rVV10", "program": "The DFT code, phono3py 4.13 and FourPhonon 1.3, with our own scripts for the force constants", "known_error": "In our test of r²SCAN near 300 K on 44 crystals that are bonded in three dimensions, it lay typically 13% above single crystals' measured values and 50% above polycrystals', and one in ten was off by a factor of 2."}, "notes": ["The crystal is taken as perfectly ordered, and any mixing of its elements on one kind of site, as in a solid solution, would usually lower the conductivity, and greatly if their masses differ widely.", "The conductivity is a mean over directions, for the perfect lattice as it is at 0 K, whether or not that survives to this temperature.", "The force constants were fitted to the forces in 78 randomly displaced supercells, with Born charges found by perturbation theory with r²SCAN.", "The strongest bonds set the cubic forces' share, which says little of a loosely held atom.", "The carriers' medians are weighted by the heat that each mode carries, and that of the free path needn't be the product of the other two. These medians follow whichever modes still carry the heat, so more scattering can raise them.", "Branches are counted from the lowest at each wavevector.", "The phonons' mesh has 1,331 wavevectors, and a listed mode's share of the heat is that of all its equivalent wavevectors together. The modes nearest Γ also stand for the longer waves that the mesh misses, so their shares, and those of the lowest frequencies, depend on the mesh.", "Tunnelling between branches is in the conductivity, and is left out of the shares of the heat and of the medians.", "The grains' walls are taken to scatter every phonon.", "Wavevectors q are in the reciprocal axes of the conventional cell.", "The values leave out spin–orbit coupling.", "The remaining notes are on the crystal's structure and ground state.", "r²SCAN+rVV10 puts Cu's and Ag's filled d levels too high, so such a compound's gap is typically 0.6 to 1.1 eV too narrow, and can close."], "caution": "Some of these results are doubtful; see the notes after them.", "structure": {"cell": {"a": 5.906}, "sites": [["Cu", "3c", 0, 0.5, 0.5], ["Nb", "1b", 0.5, 0.5, 0.5], ["Te", "4e", 0.2408, 0.2408, 0.2408]], "relaxed_in": "r²SCAN+rVV10", "starting_structure": "a calculated one from the Materials Project"}, "values": {"conductivity_W_per_m_K": 2.6, "isotopically_pure_conductivity_W_per_m_K": 2.7, "conductivity_in_100_nm_grains_W_per_m_K": 1.7, "frequency_below_which_heat_is_carried_in_100_nm_grains_cm-1": {"50%": 40, "90%": 74}, "percent_of_heat_by_the_lowest_three_branches_in_100_nm_grains": 81, "lattice_thermal_diffusivity_mm2_per_s": 1.7, "isochoric_heat_capacity_MJ_per_m3_K": 1.59, "heat_carriers": {"median_free_path_nm": 41, "median_speed_km_per_s": 1.7, "median_lifetime_ps": 24, "percent_of_heat_capacity_that_carries_half_the_heat": 1.0}, "frequency_below_which_heat_is_carried_cm-1": {"50%": 34, "90%": 62}, "percent_of_heat_by_frequency_cm-1": {"0 to 20": 25, "20 to 30": 19, "30 to 40": 22, "40 to 50": 14, "50 to 60": 9, "60 to 70": 3, "70 to 80": 1, "80 to 90": 2, "over 90": 4}, "percent_of_heat_by_branch": {"1": 26, "2": 31, "3": 31, "4": 4, "5": 2, "6": 1, "7 to 24": 6}, "modes_that_carry_the_most_heat": [{"branch": 3, "at": "q = (1/11, 0, 0)", "equivalent_wavevectors": 6, "frequency_cm-1": 17, "speed_km_per_s": 3.2, "lifetime_ps": 88, "percent_of_heat": 6.1}, {"branch": 3, "at": "q = (1/11, 1/11, 0)", "equivalent_wavevectors": 12, "frequency_cm-1": 24, "speed_km_per_s": 3.1, "lifetime_ps": 45, "percent_of_heat": 4.8}, {"branch": 1, "at": "q = (1/11, 0, 0)", "equivalent_wavevectors": 6, "frequency_cm-1": 10, "speed_km_per_s": 1.9, "lifetime_ps": 170, "percent_of_heat": 4.2}, {"branch": 2, "at": "q = (1/11, 0, 0)", "equivalent_wavevectors": 6, "frequency_cm-1": 10, "speed_km_per_s": 1.9, "lifetime_ps": 170, "percent_of_heat": 4.2}, {"branch": 2, "at": "q = (1/11, 1/11, 0)", "equivalent_wavevectors": 12, "frequency_cm-1": 14, "speed_km_per_s": 1.9, "lifetime_ps": 87, "percent_of_heat": 3.8}, {"branch": 1, "at": "q = (1/11, 1/11, 0)", "equivalent_wavevectors": 12, "frequency_cm-1": 14, "speed_km_per_s": 1.9, "lifetime_ps": 85, "percent_of_heat": 3.4}, {"branch": 3, "at": "q = (2/11, 1/11, 0)", "equivalent_wavevectors": 24, "frequency_cm-1": 36, "speed_km_per_s": 2.8, "lifetime_ps": 24, "percent_of_heat": 3.3}, {"branch": 3, "at": "q = (2/11, 1/11, 1/11)", "equivalent_wavevectors": 24, "frequency_cm-1": 40, "speed_km_per_s": 2.7, "lifetime_ps": 21, "percent_of_heat": 2.7}], "heat_capacity_weighted_anharmonic_linewidth_percent_of_frequency": 3.0, "that_linewidth_without_four_phonon_scattering_percent": 1.1, "cubic_forces_at_classical_thermal_displacements_percent_of_harmonic": 27, "four_phonon_percent_of_heat_carrying_phonons_scattering": 15, "tunnelling_percent_of_conductivity": 3}, "ground_state": {"method": "r²SCAN+rVV10", "program": "dft", "energy_above_hull_meV_per_atom": 0, "magnetic_order": "none"}, "notes_on_the_results": {"notes": ["The conductivity would be 21% higher without four-phonon scattering, and 1% lower in the relaxation-time approximation.", "Our own correction for the longest sound waves, which phono3py's mesh samples poorly, gives 12% of the conductivity.", "Tunnelling isn't calculated again for the mean values without four-phonon scattering, with one isotope of each element and in grains, but is held at 0.08 W/(m K).", "By the fitted force constants, the lowest optical mode at Γ is 65 cm⁻¹, with 63% of its kinetic energy on Te and 37% on Cu; and the lowest mode of the waves that double the cell, at R, is 38 cm⁻¹, with 67% of its kinetic energy on Te and 33% on Cu. Under 40 cm⁻¹ the fit can be off by tens of cm⁻¹, and can hide a weak instability.", "A separate calculation of its harmonic spectrum, by frozen waves, found no imaginary mode at its own wavevectors."]}, "run_times": {"this_property": ["Drawing of randomly displaced supercells: 1 s on 4 vCPUs (AMD EPYC).", "r²SCAN+rVV10 single point, 56 runs: from 10 s (32 atoms, 2×2×2 k-mesh) to 24 s (40 atoms, 16 k-points) on 16 vCPUs (AMD EPYC), summing to 14 min.", "r²SCAN+rVV10 single point, 26 runs: from 17 s (24 atoms, 2×2×2 k-mesh) to 31 s (24 atoms, 12 k-points) on 4 vCPUs (AMD EPYC), summing to 11 min.", "r²SCAN DFPT permittivity and Born charges with their ground state (8 atoms, 5×5×5 k-mesh, further k-points of its own for the field's response): 46 s on 4 vCPUs (AMD EPYC).", "phono3py and FourPhonon, phonon Boltzmann transport with three-phonon scattering and randomly sampled four-phonon processes, after a fit of force constants to given forces (8 atoms, 1,331 three-phonon q-points): 61 s on 16 vCPUs (AMD EPYC).", "Together these used 4.9 vCPU-hours."]}}